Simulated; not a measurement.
{"formula": "Hf2Pd2AlSb", "space_group": "I-42d", "property": "point defect", "of": {"defect": "Pd vacancy"}, "method": {"name": "r²SCAN supercell at one k-point, searched from several starting structures in PBEsol, corrected for its size, and set against HSE06's band edges", "program": "VASP 6.6.1, with our DFT code for the band edges and the permittivity, and pydefect 0.10.1 for the correction"}, "notes": ["Charges from +2 to −2 were calculated, in a supercell of 60 atoms whose images lie 11.7 Å apart. There, at one mean-value k-point, away from Γ, VASP relaxed ten defect structures with PBEsol, and then, with r²SCAN, the best at each charge that the defect held. A relaxation stops, often at its first step in the second functional, once it is predicted to gain under 4 meV more in the first or 8 meV in the second, and that gain is counted. One that runs out of steps may have up to 50 meV left. The size correction (after Kumagai and Oba) uses a static permittivity of 22 to 23 by axis.", "The remaining notes are on the crystal's structure and ground state.", "In an intermetallic compound, boride, carbide or silicide of a transition metal, the gap in r²SCAN can be too wide as well as too narrow."], "values": {"host_band_gap_eV": 0.69, "stable_charges": [0], "transition_levels": [], "formation_energy_with_fermi_level_at_valence_band_top_eV": {"0": 1.96}, "formation_energy_with_fermi_level_in_mid_gap_eV": 1.96, "growth_for_these_energies": {"favours_the_defect": "most", "chemical_potentials_from_elements_at_0_K_eV": {"Pd": -1.05}, "in_equilibrium_with": ["solid HfSb from the Materials Project", "solid HfPdAl (structure by analogy)"]}, "opposite_growth": {"chemical_potentials_from_elements_at_0_K_eV": {"Pd": -1.01}, "in_equilibrium_with": ["solid HfSb from the Materials Project", "solid HfPd₃ from the Materials Project", "solid PdAl from the Materials Project"], "adds_to_formation_energy_eV": 0.03}}, "structure": {"cell": {"a": 6.245, "c": 12.492}, "sites": [["Hf", "8c", 0, 0, 0.2449], ["Pd", "8d", 0.2425, 0.25, 0.125], ["Al", "4a", 0, 0, 0], ["Sb", "4b", 0, 0, 0.5]], "relaxed_in": "r²SCAN", "starting_structure": "a calculated one from the Open Quantum Materials Database"}, "ground_state": {"method": "r²SCAN", "program": "our DFT code", "energy_above_hull_meV_per_atom": 0, "magnetic_order": "none"}, "notes_on_the_results": {"notes": ["Aligned by the mean electrostatic potential, HSE06's valence-band top lies 0.12 eV below r²SCAN's, and its conduction-band bottom 0.02 eV below r²SCAN's, whose gap is 0.59 eV with the supercell's settings. These values leave out spin–orbit coupling, which narrows the ground state's gap by 0.02 eV. Unless it is said below, a deep level stays put while those edges move, so its depth changes by that edge's shift.", "The defect is neutral at every Fermi level, with no level in the gap.", "At a charge of 0, its 4 nearest Hf (at first 2.64 to 2.77 Å away) move about 0.2 Å inwards, its 2 nearest Al (at first 2.68 Å away) move about 0.05 Å outwards, and its 2 nearest Sb (at first 2.73 Å away) move about 0.05 Å inwards."], "on_the_method": {"known_error": "This sort of defect wasn't checked systematically, but donors' levels deeper than 0.1 eV were 0.4 eV from measured ones on average, and anion vacancies' 0.6 eV; formation energies were 0.5 eV off for Schottky and Frenkel pairs, nearly all in halides, and a like calculation of neutral oxygen vacancies was 0.8 eV off."}}, "run_times": {"this_property": ["Our DFT code, r²SCAN single point (12 atoms, 36 k-points): 18 s on 4 vCPUs (Intel Xeon).", "Our DFT code, HSE06 single point with band energies (12 atoms, 75 k-points, bands at 5 k-points): 4.8 min on 16 vCPUs (Intel Xeon).", "Our DFT code, r²SCAN single point with band energies (12 atoms, 75 k-points, bands at 4 k-points): 27 s on 4 vCPUs (Intel Xeon).", "Our DFT code, r²SCAN DFPT Γ-point phonons, permittivity and Born charges with their ground state (12 atoms, 147 k-points, further k-points of its own for the field's response): 4.9 min on 16 vCPUs (Intel Xeon).", "pydefect, finite-size charge corrections, 8 runs: 2 s each on 4 vCPUs (Intel Xeon), summing to 16 s.", "Its runs, timed or not, include those on the perfect crystal, and any on an element, but not those behind its hull of competing phases."]}}